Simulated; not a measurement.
{"material": "amorphous Si₀.₉Al₀.₁O₀.₄₃N₁.₀₁ on GaN", "family": "amorphous insulators on GaN and silicon carbide", "design": {"channel": "GaN", "host": "Si", "guest": "Al", "share": 0.1, "nitrogen": 0.7}, "what": "one periodic stack of amorphous Si₀.₉Al₀.₁O₀.₄₃N₁.₀₁ and GaN(0001), with two interfaces", "formula": "Al6Ga120H18N182O27Si51", "method": "Quenched from the melt with the learned potential PET-MAD, and partly relaxed in r²SCAN with the channel's inner planes held. The barriers use this stack's line-up, HSE06 edges for the channel, and dielectric-dependent PBE0 edges for the vibrating glass. The channel is two mirrored halves, whose backs are capped with hydrogen and face each other across a gap.", "check_against_measurements": {"summary": "Barriers for holes were compared with 18 photoemission values from three groups, mostly of simple oxides on GaN. A change of insulator within one group's values was 0.63 eV off, against 1.03 eV for predicting no change, but among the metal oxides alone it was hardly better than predicting no change. Barriers for electrons failed the same check (1.6 eV off, no better than no change), and oxynitrides, the interface's own dipole and the other properties are unchecked.", "properties": {"barrier for holes": {"bar": "missed, with an error in a change of 0.63 eV, where 0.5 was allowed and predicting no change gives 1.03", "least_change_taken_as_resolved": "0.65 eV"}}, "failed": {"barrier for electrons": "an error in a change of 1.63 eV, against a bar of 0.50 and 1.60 for predicting no change"}}, "known_limit": "Against 12 measured cases on GaN and SiC, ten of this method's conduction edges were within about 0.8 eV, as often high as low. MgO's was about 3 eV too low, and that of an oxide of Al and Ti 1.5 eV too high. So a change in the barrier for electrons between insulators was no better than predicting none.", "caveats": ["By our own rule, a cell is partly crystallised if its cations' strongest Bragg peak is over half a perfect crystal's. Glassy ones have 0.15 to 0.4 of it, and some lie between.", "The hybrid's gaps of these glasses can miss those of real films by about 2 eV either way. Silica's is 9.9 eV against a measured 8.9 (Afanas'ev and Stesmans, 2000), and MgO's barriers on GaN are 2.3 eV for holes and 0.1 for electrons, against a measured 1.2 and 2.8 (Supardan and colleagues, 2019)."], "against_photoemission": "This very pair wasn't compared. In the check's Si₃N₄ on GaN, the barrier for holes is 0.53 eV above one group's measured value. Nitrogen moves the valence edge, and this design may miss by another amount.", "quench_ps": 13.8, "partly_crystallised": false, "strongest_bragg_peak_of_the_cations": 0.178, "barriers_ev": {"electrons": 2.522, "holes": -0.148}, "r2scan_gap_at_one_k_point_ev": 0.173, "largest_force_left_ev_angstrom": 0.036, "structure_from_learned_potential": {"lattice_angstrom": [[9.567, 5.524, 0.0], [-9.567, 5.524, 0.0], [0.0, 0.0, 47.28]], "sites_fractional": [["Ga", 0.0042, 0.5047, 0.5996], ["Ga", 0.168, 0.8327, 0.5912], ["Ga", 0.0009, 0.9946, 0.5904], ["Ga", 0.164, 0.3278, 0.5958], ["Ga", 0.3318, 0.6649, 0.5943], ["Ga", 0.3354, 0.1647, 0.5903], ["Ga", 0.4983, 0.4941, 0.5938], ["Ga", 0.6634, 0.8282, 0.5891], ["Ga", 0.4996, 0.9992, 0.5908], ["Ga", 0.6712, 0.3336, 0.5952], ["Ga", 0.8341, 0.6654, 0.5905], ["Ga", 0.8355, 0.1627, 0.594], ["N", 0.1658, 0.6635, 0.5804], ["N", 0.3351, 0.9983, 0.578], ["N", 0.1666, 0.1644, 0.579], ["N", 0.3304, 0.4963, 0.5813], ["N", 0.4971, 0.8304, 0.5789], ["N", 0.5048, 0.3303, 0.5793], ["N", 0.664, 0.6617, 0.5792], ["N", 0.8343, 0.9965, 0.5792], ["N", 0.6696, 0.1663, 0.5803], ["N", 0.8374, 0.4972, 0.5815], ["N", 0.0014, 0.8314, 0.5773], ["N", 0.9997, 0.335, 0.5825], ["Ga", 0.1658, 0.665, 0.5391], ["Ga", 0.3333, 0.9996, 0.5373], ["Ga", 0.1668, 0.1674, 0.538], ["Ga", 0.3326, 0.4992, 0.5393], ["Ga", 0.4983, 0.8324, 0.5377], ["Ga", 0.5016, 0.3334, 0.5383], ["Ga", 0.666, 0.665, 0.5378], ["Ga", 0.834, 0.0007, 0.5377], ["Ga", 0.6675, 0.1675, 0.5387], ["Ga", 0.8347, 0.4983, 0.5393], ["Ga", 0.0005, 0.8334, 0.537], ["Ga", 0.0006, 0.3349, 0.5401], ["N", 0.0, 0.5, 0.525], ["N", 0.1667, 0.8333, 0.525], ["N", 0.0, 0.0, 0.525], ["N", 0.1667, 0.3333, 0.525], ["N", 0.3333, 0.6667, 0.525], ["N", 0.3333, 0.1667, 0.525], ["N", 0.5, 0.5, 0.525], ["N", 0.6667, 0.8333, 0.525], ["N", 0.5, 0.0, 0.525], ["N", 0.6667, 0.3333, 0.525], ["N", 0.8333, 0.6667, 0.525], ["N", 0.8333, 0.1667, 0.525], ["Ga", 0.0, 0.5, 0.4836], ["Ga", 0.1667, 0.8333, 0.4836], ["Ga", 0.0, 0.0, 0.4836], ["Ga", 0.1667, 0.3333, 0.4836], ["Ga", 0.3333, 0.6667, 0.4836], ["Ga", 0.3333, 0.1667, 0.4836], ["Ga", 0.5, 0.5, 0.4836], ["Ga", 0.6667, 0.8333, 0.4836], ["Ga", 0.5, 0.0, 0.4836], ["Ga", 0.6667, 0.3333, 0.4836], ["Ga", 0.8333, 0.6667, 0.4836], ["Ga", 0.8333, 0.1667, 0.4836], ["N", 0.1667, 0.6667, 0.47], ["N", 0.3333, 1.0, 0.47], ["N", 0.1667, 0.1667, 0.47], ["N", 0.3333, 0.5, 0.47], ["N", 0.5, 0.8333, 0.47], ["N", 0.5, 0.3333, 0.47], ["N", 0.6667, 0.6667, 0.47], ["N", 0.8333, 1.0, 0.47], ["N", 0.6667, 0.1667, 0.47], ["N", 0.8333, 0.5, 0.47], ["N", 0.0, 0.8333, 0.47], ["N", 1.0, 0.3333, 0.47], ["Ga", 0.1667, 0.6667, 0.4286], ["Ga", 0.3333, 1.0, 0.4286], ["Ga", 0.1667, 0.1667, 0.4286], ["Ga", 0.3333, 0.5, 0.4286], ["Ga", 0.5, 0.8333, 0.4286], ["Ga", 0.5, 0.3333, 0.4286], ["Ga", 0.6667, 0.6667, 0.4286], ["Ga", 0.8333, 1.0, 0.4286], ["Ga", 0.6667, 0.1667, 0.4286], ["Ga", 0.8333, 0.5, 0.4286], ["Ga", 0.0, 0.8333, 0.4286], ["Ga", 1.0, 0.3333, 0.4286], ["N", 0.0, 0.5, 0.4151], ["N", 0.1667, 0.8333, 0.4151], ["N", 0.0, 0.0, 0.4151], ["N", 0.1667, 0.3333, 0.4151], ["N", 0.3333, 0.6667, 0.4151], ["N", 0.3333, 0.1667, 0.4151], ["N", 0.5, 0.5, 0.4151], ["N", 0.6667, 0.8333, 0.4151], ["N", 0.5, 0.0, 0.4151], ["N", 0.6667, 0.3333, 0.4151], ["N", 0.8333, 0.6667, 0.4151], ["N", 0.8333, 0.1667, 0.4151], ["Ga", 0.0, 0.5, 0.3737], ["Ga", 0.1667, 0.8333, 0.3737], ["Ga", 0.0, 0.0, 0.3737], ["Ga", 0.1667, 0.3333, 0.3737], ["Ga", 0.3333, 0.6667, 0.3737], ["Ga", 0.3333, 0.1667, 0.3737], ["Ga", 0.5, 0.5, 0.3737], ["Ga", 0.6667, 0.8333, 0.3737], ["Ga", 0.5, 0.0, 0.3737], ["Ga", 0.6667, 0.3333, 0.3737], ["Ga", 0.8333, 0.6667, 0.3737], ["Ga", 0.8333, 0.1667, 0.3737], ["N", 0.1667, 0.6667, 0.3602], ["N", 0.3333, 1.0, 0.3602], ["N", 0.1667, 0.1667, 0.3602], ["N", 0.3333, 0.5, 0.3602], ["N", 0.5, 0.8333, 0.3602], ["N", 0.5, 0.3333, 0.3602], ["N", 0.6667, 0.6667, 0.3602], ["N", 0.8333, 1.0, 0.3602], ["N", 0.6667, 0.1667, 0.3602], ["N", 0.8333, 0.5, 0.3602], ["N", 0.0, 0.8333, 0.3602], ["N", 1.0, 0.3333, 0.3602], ["H", 0.3333, 1.0, 0.3386], ["H", 0.1667, 0.1667, 0.3386], ["H", 0.3333, 0.5, 0.3386], ["H", 0.5, 0.8333, 0.3386], ["H", 0.6667, 0.6667, 0.3386], ["H", 0.6667, 0.1667, 0.3386], ["H", 0.8333, 0.5, 0.3386], ["H", 0.0, 0.8333, 0.3386], ["H", 1.0, 0.3333, 0.3386], ["Ga", 0.0042, 0.5041, 0.0052], ["Ga", 0.1848, 0.8473, 0.9999], ["Ga", 0.0114, 0.0031, 0.0018], ["Ga", 0.1734, 0.3333, 0.9998], ["Ga", 0.3381, 0.6667, 0.9972], ["Ga", 0.3402, 0.1755, 0.9986], ["Ga", 0.5031, 0.5044, 0.0059], ["Ga", 0.6629, 0.8428, 0.0001], ["Ga", 0.5094, 0.0136, 0.9971], ["Ga", 0.6846, 0.3453, 0.9984], ["Ga", 0.8402, 0.6771, 0.9989], ["Ga", 0.838, 0.1701, 0.9955], ["N", 0.1731, 0.6703, 0.0123], ["N", 0.346, 0.0153, 0.0149], ["N", 0.1733, 0.1708, 0.0153], ["N", 0.3367, 0.5019, 0.0149], ["N", 0.4939, 0.8376, 0.0134], ["N", 0.5128, 0.3416, 0.0119], ["N", 0.671, 0.6753, 0.012], ["N", 0.8398, 0.0046, 0.0121], ["N", 0.6789, 0.1761, 0.0131], ["N", 0.8415, 0.5135, 0.0144], ["N", 0.0082, 0.8335, 0.0139], ["N", 0.004, 0.3354, 0.0118], ["Ga", 0.1694, 0.669, 0.0548], ["Ga", 0.336, 0.0026, 0.0549], ["Ga", 0.1682, 0.167, 0.0555], ["Ga", 0.3323, 0.5004, 0.0558], ["Ga", 0.4979, 0.8343, 0.0543], ["Ga", 0.501, 0.3317, 0.0548], ["Ga", 0.6687, 0.6695, 0.0552], ["Ga", 0.8345, 0.0017, 0.0541], ["Ga", 0.6678, 0.1668, 0.054], ["Ga", 0.833, 0.5013, 0.0556], ["Ga", 0.0017, 0.8332, 0.055], ["Ga", 0.9994, 0.331, 0.0546], ["N", 0.0, 0.5, 0.0685], ["N", 0.1667, 0.8333, 0.0685], ["N", 0.0, 0.0, 0.0685], ["N", 0.1667, 0.3333, 0.0685], ["N", 0.3333, 0.6667, 0.0685], ["N", 0.3333, 0.1667, 0.0685], ["N", 0.5, 0.5, 0.0685], ["N", 0.6667, 0.8333, 0.0685], ["N", 0.5, 0.0, 0.0685], ["N", 0.6667, 0.3333, 0.0685], ["N", 0.8333, 0.6667, 0.0685], ["N", 0.8333, 0.1667, 0.0685], ["Ga", 0.0, 0.5, 0.1099], ["Ga", 0.1667, 0.8333, 0.1099], ["Ga", 0.0, 0.0, 0.1099], ["Ga", 0.1667, 0.3333, 0.1099], ["Ga", 0.3333, 0.6667, 0.1099], ["Ga", 0.3333, 0.1667, 0.1099], ["Ga", 0.5, 0.5, 0.1099], ["Ga", 0.6667, 0.8333, 0.1099], ["Ga", 0.5, 0.0, 0.1099], ["Ga", 0.6667, 0.3333, 0.1099], ["Ga", 0.8333, 0.6667, 0.1099], ["Ga", 0.8333, 0.1667, 0.1099], ["N", 0.1667, 0.6667, 0.1234], ["N", 0.3333, 1.0, 0.1234], ["N", 0.1667, 0.1667, 0.1234], ["N", 0.3333, 0.5, 0.1234], ["N", 0.5, 0.8333, 0.1234], ["N", 0.5, 0.3333, 0.1234], ["N", 0.6667, 0.6667, 0.1234], ["N", 0.8333, 1.0, 0.1234], ["N", 0.6667, 0.1667, 0.1234], ["N", 0.8333, 0.5, 0.1234], ["N", 0.0, 0.8333, 0.1234], ["N", 1.0, 0.3333, 0.1234], ["Ga", 0.1667, 0.6667, 0.1648], ["Ga", 0.3333, 1.0, 0.1648], ["Ga", 0.1667, 0.1667, 0.1648], ["Ga", 0.3333, 0.5, 0.1648], ["Ga", 0.5, 0.8333, 0.1648], ["Ga", 0.5, 0.3333, 0.1648], ["Ga", 0.6667, 0.6667, 0.1648], ["Ga", 0.8333, 1.0, 0.1648], ["Ga", 0.6667, 0.1667, 0.1648], ["Ga", 0.8333, 0.5, 0.1648], ["Ga", 0.0, 0.8333, 0.1648], ["Ga", 1.0, 0.3333, 0.1648], ["N", 0.0, 0.5, 0.1783], ["N", 0.1667, 0.8333, 0.1783], ["N", 0.0, 0.0, 0.1783], ["N", 0.1667, 0.3333, 0.1783], ["N", 0.3333, 0.6667, 0.1783], ["N", 0.3333, 0.1667, 0.1783], ["N", 0.5, 0.5, 0.1783], ["N", 0.6667, 0.8333, 0.1783], ["N", 0.5, 0.0, 0.1783], ["N", 0.6667, 0.3333, 0.1783], ["N", 0.8333, 0.6667, 0.1783], ["N", 0.8333, 0.1667, 0.1783], ["Ga", 0.0, 0.5, 0.2197], ["Ga", 0.1667, 0.8333, 0.2197], ["Ga", 0.0, 0.0, 0.2197], ["Ga", 0.1667, 0.3333, 0.2197], ["Ga", 0.3333, 0.6667, 0.2197], ["Ga", 0.3333, 0.1667, 0.2197], ["Ga", 0.5, 0.5, 0.2197], ["Ga", 0.6667, 0.8333, 0.2197], ["Ga", 0.5, 0.0, 0.2197], ["Ga", 0.6667, 0.3333, 0.2197], ["Ga", 0.8333, 0.6667, 0.2197], ["Ga", 0.8333, 0.1667, 0.2197], ["N", 0.1667, 0.6667, 0.2333], ["N", 0.3333, 1.0, 0.2333], ["N", 0.1667, 0.1667, 0.2333], ["N", 0.3333, 0.5, 0.2333], ["N", 0.5, 0.8333, 0.2333], ["N", 0.5, 0.3333, 0.2333], ["N", 0.6667, 0.6667, 0.2333], ["N", 0.8333, 1.0, 0.2333], ["N", 0.6667, 0.1667, 0.2333], ["N", 0.8333, 0.5, 0.2333], ["N", 0.0, 0.8333, 0.2333], ["N", 1.0, 0.3333, 0.2333], ["H", 0.3333, 1.0, 0.2548], ["H", 0.1667, 0.1667, 0.2548], ["H", 0.3333, 0.5, 0.2548], ["H", 0.5, 0.8333, 0.2548], ["H", 0.6667, 0.6667, 0.2548], ["H", 0.6667, 0.1667, 0.2548], ["H", 0.8333, 0.5, 0.2548], ["H", 0.0, 0.8333, 0.2548], ["H", 1.0, 0.3333, 0.2548], ["Si", 0.0116, 0.9972, 0.8909], ["N", 0.8549, 0.69, 0.9558], ["O", 0.055, 0.4804, 0.8357], ["N", 0.0756, 0.9513, 0.7216], ["Si", 0.7971, 0.1033, 0.7513], ["Si", 0.0039, 0.5956, 0.6715], ["N", 0.9482, 0.8227, 0.9063], ["N", 0.2059, 0.3264, 0.8202], ["Si", 0.1494, 0.5951, 0.9121], ["N", 0.1369, 0.4351, 0.9202], ["Al", 0.7622, 0.2888, 0.8288], ["O", 0.8318, 0.9225, 0.937], ["Si", 0.424, 0.3881, 0.8909], ["N", 0.4501, 0.0427, 0.8744], ["O", 0.6303, 0.7503, 0.7187], ["N", 0.8633, 0.9801, 0.8728], ["Si", 0.6117, 0.6106, 0.8036], ["N", 0.8916, 0.2792, 0.7406], ["O", 0.6531, 0.8425, 0.6298], ["N", 0.6761, 0.2427, 0.9089], ["Si", 0.5024, 0.8355, 0.6454], ["Si", 0.28, 0.4587, 0.9418], ["Al", 0.4424, 0.6326, 0.892], ["Si", 0.6893, 0.8668, 0.8868], ["Si", 0.4826, 0.9624, 0.7567], ["O", 0.0626, 0.3976, 0.7854], ["O", 0.503, 0.4652, 0.6308], ["N", 0.6535, 0.7101, 0.9016], ["N", 0.5343, 0.0956, 0.9589], ["N", 0.3667, 0.1795, 0.7279], ["N", 0.329, 0.1643, 0.9579], ["O", 0.6167, 0.8666, 0.9643], ["N", 0.9067, 0.1905, 0.8247], ["N", 0.6432, 0.1028, 0.7634], ["N", 0.3255, 0.1494, 0.6318], ["Si", 0.6782, 0.8893, 0.7], ["N", 0.4429, 0.8902, 0.8236], ["O", 0.3153, 0.6798, 0.9053], ["Si", 0.3335, 0.8363, 0.7942], ["N", 0.7714, 0.3904, 0.9605], ["Si", 0.3349, 0.1204, 0.7635], ["N", 0.7988, 0.3568, 0.7899], ["N", 0.1688, 0.8685, 0.6305], ["N", 0.9835, 0.8028, 0.7809], ["N", 0.3852, 0.4784, 0.8662], ["O", 0.9876, 0.2609, 0.6818], ["Si", 0.5203, 0.0447, 0.8422], ["N", 0.329, 0.0162, 0.6808], ["N", 0.9867, 0.7238, 0.8436], ["Si", 0.5188, 0.3386, 0.7193], ["Si", 0.9393, 0.3974, 0.7672], ["Si", 0.4796, 0.2703, 0.8145], ["N", 0.173, 0.7029, 0.7923], ["O", 0.2418, 0.4714, 0.6705], ["N", 0.8058, 0.1543, 0.9542], ["O", 0.3172, 0.1636, 0.824], ["N", 0.8586, 0.4693, 0.6905], ["Si", 0.0538, 0.7888, 0.8775], ["O", 0.3387, 0.2174, 0.8892], ["O", 0.4503, 0.936, 0.7244], ["Si", 0.0036, 0.8209, 0.6428], ["N", 0.6728, 0.3627, 0.7364], ["Si", 0.0461, 0.6948, 0.7743], ["N", 0.966, 0.5556, 0.7505], ["N", 0.1451, 0.9701, 0.8746], ["N", 0.9919, 0.752, 0.676], ["Si", 0.649, 0.6348, 0.7358], ["N", 0.6639, 0.2982, 0.6368], ["Si", 0.3847, 0.469, 0.8312], ["Si", 0.7719, 0.6737, 0.9123], ["Al", 0.4829, 0.3219, 0.648], ["O", 0.0428, 0.598, 0.9385], ["O", 0.7663, 0.7087, 0.8176], ["Al", 0.492, 0.0096, 0.6927], ["O", 0.496, 0.2519, 0.7773], ["N", 0.6767, 0.1776, 0.6817], ["N", 0.6877, 0.0998, 0.8579], ["Si", 0.316, 0.0618, 0.8878], ["Si", 0.9389, 0.8055, 0.8169], ["N", 0.8142, 0.6615, 0.7231], ["Si", 0.9803, 0.5552, 0.8541], ["Si", 0.7001, 0.344, 0.6749], ["N", 0.352, 0.695, 0.6348], ["N", 0.1927, 0.1251, 0.7752], ["O", 0.8703, 0.6935, 0.628], ["O", 0.272, 0.8778, 0.9655], ["Si", 0.8581, 0.1307, 0.8609], ["N", 0.5538, 0.3475, 0.6836], ["N", 0.9992, 0.9962, 0.8171], ["O", 0.4432, 0.817, 0.7722], ["Si", 0.1736, 0.1544, 0.9487], ["Si", 0.6961, 0.2236, 0.9455], ["Si", 0.1369, 0.3042, 0.6695], ["O", 0.305, 0.9899, 0.9181], ["N", 0.0781, 0.647, 0.8836], ["Si", 0.1742, 0.1541, 0.8107], ["Al", 0.8468, 0.214, 0.7038], ["Si", 0.9578, 0.7987, 0.7076], ["O", 0.8002, 0.9035, 0.6759], ["N", 0.0585, 0.9938, 0.9634], ["Si", 0.724, 0.9825, 0.9426], ["N", 0.9572, 0.2646, 0.8807], ["O", 0.7018, 0.9148, 0.8163], ["Si", 0.7135, 0.3932, 0.8886], ["Si", 0.0652, 0.3551, 0.8185], ["N", 0.4799, 0.6408, 0.8151], ["O", 0.519, 0.4831, 0.7263], ["N", 0.798, 0.536, 0.9106], ["N", 0.5709, 0.1969, 0.8245], ["Si", 0.6649, 0.1412, 0.6456], ["N", 0.1387, 0.266, 0.6336], ["Si", 0.66, 0.2662, 0.768], ["N", 0.8799, 0.0355, 0.7711], ["N", 0.4063, 0.4708, 0.9196], ["O", 0.5769, 0.4058, 0.8811], ["Si", 0.5418, 0.8057, 0.8304], ["N", 0.0472, 0.5396, 0.6398], ["N", 0.512, 0.4362, 0.815], ["O", 0.1629, 0.6489, 0.6839], ["N", 0.9877, 0.976, 0.6346], ["O", 0.6457, 0.6364, 0.7696], ["N", 0.192, 0.1772, 0.6792], ["N", 0.8123, 0.4204, 0.8578], ["N", 0.5501, 0.8845, 0.6784], ["Si", 0.3215, 0.9957, 0.6454], ["Si", 0.8301, 0.5094, 0.7266], ["N", 0.352, 0.9816, 0.7727], ["Si", 0.2383, 0.0788, 0.7026], ["N", 0.4898, 0.9946, 0.6339], ["Si", 0.0453, 0.2725, 0.9084], ["Si", 0.8618, 0.0285, 0.8072], ["Si", 0.8754, 0.546, 0.9429], ["Si", 0.1635, 0.1349, 0.6437], ["Si", 0.9375, 0.8642, 0.9446], ["Si", 0.3609, 0.0315, 0.9503], ["Si", 0.8159, 0.9709, 0.6448], ["Al", 0.0198, 0.9789, 0.764], ["N", 0.0894, 0.1428, 0.9141], ["O", 0.3229, 0.5937, 0.9617], ["N", 0.7948, 0.1101, 0.6337], ["N", 0.6557, 0.9755, 0.9093], ["N", 0.7649, 0.0348, 0.7183], ["N", 0.1908, 0.3069, 0.9613], ["Si", 0.2116, 0.5896, 0.6565], ["N", 0.5494, 0.7936, 0.8653], ["Si", 0.6099, 0.0842, 0.8917]]}, "structure_after_r2scan": {"lattice_angstrom": [[9.567, 5.524, 0.0], [-9.567, 5.524, 0.0], [0.0, 0.0, 47.28]], "sites_fractional": [["Ga", 0.0009, 0.503, 0.5996], ["Ga", 0.1643, 0.8309, 0.5916], ["Ga", 0.9968, 0.9921, 0.5909], ["Ga", 0.1604, 0.3255, 0.5959], ["Ga", 0.328, 0.6628, 0.5947], ["Ga", 0.3316, 0.1628, 0.5906], ["Ga", 0.4948, 0.4923, 0.5941], ["Ga", 0.66, 0.8264, 0.5895], ["Ga", 0.4962, 0.9976, 0.5913], ["Ga", 0.6676, 0.3318, 0.5955], ["Ga", 0.8307, 0.663, 0.5906], ["Ga", 0.8322, 0.1614, 0.5946], ["N", 0.163, 0.6624, 0.5805], ["N", 0.3321, 0.9967, 0.5781], ["N", 0.1628, 0.1618, 0.5791], ["N", 0.3273, 0.4948, 0.5813], ["N", 0.4942, 0.8291, 0.5792], ["N", 0.5014, 0.3285, 0.5794], ["N", 0.6609, 0.6603, 0.5794], ["N", 0.8311, 0.9951, 0.5794], ["N", 0.6665, 0.1645, 0.5804], ["N", 0.8338, 0.4951, 0.5814], ["N", 0.9981, 0.8299, 0.5774], ["N", 0.9965, 0.3331, 0.5824], ["Ga", 0.1655, 0.6649, 0.5392], ["Ga", 0.333, 0.9995, 0.5374], ["Ga", 0.1663, 0.167, 0.5381], ["Ga", 0.3321, 0.4991, 0.5395], ["Ga", 0.4979, 0.8323, 0.5379], ["Ga", 0.5013, 0.3332, 0.5384], ["Ga", 0.6656, 0.6649, 0.538], ["Ga", 0.8337, 0.0005, 0.5379], ["Ga", 0.6671, 0.1673, 0.5388], ["Ga", 0.8343, 0.4981, 0.5394], ["Ga", 0.0003, 0.8333, 0.5372], ["Ga", 0.0, 0.3346, 0.5402], ["N", 0.0, 0.5, 0.525], ["N", 0.1667, 0.8333, 0.525], ["N", 0.0, 0.0, 0.525], ["N", 0.1667, 0.3333, 0.525], ["N", 0.3333, 0.6667, 0.525], ["N", 0.3333, 0.1667, 0.525], ["N", 0.5, 0.5, 0.525], ["N", 0.6667, 0.8333, 0.525], ["N", 0.5, 0.0, 0.525], ["N", 0.6667, 0.3333, 0.525], ["N", 0.8333, 0.6667, 0.525], ["N", 0.8333, 0.1667, 0.525], ["Ga", 0.0, 0.5, 0.4836], ["Ga", 0.1667, 0.8333, 0.4836], ["Ga", 0.0, 0.0, 0.4836], ["Ga", 0.1667, 0.3333, 0.4836], ["Ga", 0.3333, 0.6667, 0.4836], ["Ga", 0.3333, 0.1667, 0.4836], ["Ga", 0.5, 0.5, 0.4836], ["Ga", 0.6667, 0.8333, 0.4836], ["Ga", 0.5, 0.0, 0.4836], ["Ga", 0.6667, 0.3333, 0.4836], ["Ga", 0.8333, 0.6667, 0.4836], ["Ga", 0.8333, 0.1667, 0.4836], ["N", 0.1667, 0.6667, 0.47], ["N", 0.3333, 1.0, 0.47], ["N", 0.1667, 0.1667, 0.47], ["N", 0.3333, 0.5, 0.47], ["N", 0.5, 0.8333, 0.47], ["N", 0.5, 0.3333, 0.47], ["N", 0.6667, 0.6667, 0.47], ["N", 0.8333, 1.0, 0.47], ["N", 0.6667, 0.1667, 0.47], ["N", 0.8333, 0.5, 0.47], ["N", 0.0, 0.8333, 0.47], ["N", 1.0, 0.3333, 0.47], ["Ga", 0.1667, 0.6667, 0.4286], ["Ga", 0.3333, 1.0, 0.4286], ["Ga", 0.1667, 0.1667, 0.4286], ["Ga", 0.3333, 0.5, 0.4286], ["Ga", 0.5, 0.8333, 0.4286], ["Ga", 0.5, 0.3333, 0.4286], ["Ga", 0.6667, 0.6667, 0.4286], ["Ga", 0.8333, 1.0, 0.4286], ["Ga", 0.6667, 0.1667, 0.4286], ["Ga", 0.8333, 0.5, 0.4286], ["Ga", 0.0, 0.8333, 0.4286], ["Ga", 1.0, 0.3333, 0.4286], ["N", 0.0, 0.5, 0.4151], ["N", 0.1667, 0.8333, 0.4151], ["N", 0.0, 0.0, 0.4151], ["N", 0.1667, 0.3333, 0.4151], ["N", 0.3333, 0.6667, 0.4151], ["N", 0.3333, 0.1667, 0.4151], ["N", 0.5, 0.5, 0.4151], ["N", 0.6667, 0.8333, 0.4151], ["N", 0.5, 0.0, 0.4151], ["N", 0.6667, 0.3333, 0.4151], ["N", 0.8333, 0.6667, 0.4151], ["N", 0.8333, 0.1667, 0.4151], ["Ga", 0.0, 0.5, 0.3737], ["Ga", 0.1667, 0.8333, 0.3737], ["Ga", 0.0, 0.0, 0.3737], ["Ga", 0.1667, 0.3333, 0.3737], ["Ga", 0.3333, 0.6667, 0.3737], ["Ga", 0.3333, 0.1667, 0.3737], ["Ga", 0.5, 0.5, 0.3737], ["Ga", 0.6667, 0.8333, 0.3737], ["Ga", 0.5, 0.0, 0.3737], ["Ga", 0.6667, 0.3333, 0.3737], ["Ga", 0.8333, 0.6667, 0.3737], ["Ga", 0.8333, 0.1667, 0.3737], ["N", 0.1667, 0.6667, 0.3602], ["N", 0.3333, 1.0, 0.3602], ["N", 0.1667, 0.1667, 0.3602], ["N", 0.3333, 0.5, 0.3602], ["N", 0.5, 0.8333, 0.3602], ["N", 0.5, 0.3333, 0.3602], ["N", 0.6667, 0.6667, 0.3602], ["N", 0.8333, 1.0, 0.3602], ["N", 0.6667, 0.1667, 0.3602], ["N", 0.8333, 0.5, 0.3602], ["N", 0.0, 0.8333, 0.3602], ["N", 1.0, 0.3333, 0.3602], ["H", 0.3333, 1.0, 0.3386], ["H", 0.1667, 0.1667, 0.3386], ["H", 0.3333, 0.5, 0.3386], ["H", 0.5, 0.8333, 0.3386], ["H", 0.6667, 0.6667, 0.3386], ["H", 0.6667, 0.1667, 0.3386], ["H", 0.8333, 0.5, 0.3386], ["H", 0.0, 0.8333, 0.3386], ["H", 1.0, 0.3333, 0.3386], ["Ga", 0.0006, 0.5025, 0.0044], ["Ga", 0.1797, 0.8448, 0.0002], ["Ga", 0.0071, 0.0008, 0.0013], ["Ga", 0.1698, 0.3319, 0.9995], ["Ga", 0.3335, 0.665, 0.9971], ["Ga", 0.3343, 0.1727, 0.9985], ["Ga", 0.501, 0.5038, 0.0056], ["Ga", 0.6585, 0.8407, 0.0002], ["Ga", 0.5043, 0.0121, 0.9971], ["Ga", 0.6804, 0.3438, 0.9984], ["Ga", 0.8401, 0.6761, 0.9995], ["Ga", 0.8319, 0.1671, 0.9954], ["N", 0.1693, 0.6685, 0.0126], ["N", 0.3419, 0.0134, 0.0149], ["N", 0.1691, 0.169, 0.0152], ["N", 0.334, 0.5005, 0.0147], ["N", 0.4899, 0.836, 0.0136], ["N", 0.5084, 0.3395, 0.012], ["N", 0.6692, 0.6745, 0.0123], ["N", 0.8357, 0.0029, 0.0122], ["N", 0.6745, 0.1748, 0.0133], ["N", 0.8384, 0.5109, 0.0147], ["N", 0.0066, 0.8341, 0.0145], ["N", 0.9999, 0.3336, 0.0117], ["Ga", 0.1686, 0.6684, 0.0545], ["Ga", 0.3356, 0.0023, 0.0548], ["Ga", 0.1676, 0.1666, 0.0552], ["Ga", 0.3319, 0.5002, 0.0555], ["Ga", 0.4972, 0.8342, 0.0542], ["Ga", 0.5006, 0.3315, 0.0545], ["Ga", 0.6684, 0.6694, 0.0549], ["Ga", 0.834, 0.0015, 0.0539], ["Ga", 0.6673, 0.1666, 0.0538], ["Ga", 0.8329, 0.5011, 0.0555], ["Ga", 0.0016, 0.8336, 0.055], ["Ga", 0.9989, 0.331, 0.0542], ["N", 0.0, 0.5, 0.0685], ["N", 0.1667, 0.8333, 0.0685], ["N", 0.0, 0.0, 0.0685], ["N", 0.1667, 0.3333, 0.0685], ["N", 0.3333, 0.6667, 0.0685], ["N", 0.3333, 0.1667, 0.0685], ["N", 0.5, 0.5, 0.0685], ["N", 0.6667, 0.8333, 0.0685], ["N", 0.5, 0.0, 0.0685], ["N", 0.6667, 0.3333, 0.0685], ["N", 0.8333, 0.6667, 0.0685], ["N", 0.8333, 0.1667, 0.0685], ["Ga", 0.0, 0.5, 0.1099], ["Ga", 0.1667, 0.8333, 0.1099], ["Ga", 0.0, 0.0, 0.1099], ["Ga", 0.1667, 0.3333, 0.1099], ["Ga", 0.3333, 0.6667, 0.1099], ["Ga", 0.3333, 0.1667, 0.1099], ["Ga", 0.5, 0.5, 0.1099], ["Ga", 0.6667, 0.8333, 0.1099], ["Ga", 0.5, 0.0, 0.1099], ["Ga", 0.6667, 0.3333, 0.1099], ["Ga", 0.8333, 0.6667, 0.1099], ["Ga", 0.8333, 0.1667, 0.1099], ["N", 0.1667, 0.6667, 0.1234], ["N", 0.3333, 1.0, 0.1234], ["N", 0.1667, 0.1667, 0.1234], ["N", 0.3333, 0.5, 0.1234], ["N", 0.5, 0.8333, 0.1234], ["N", 0.5, 0.3333, 0.1234], ["N", 0.6667, 0.6667, 0.1234], ["N", 0.8333, 1.0, 0.1234], ["N", 0.6667, 0.1667, 0.1234], ["N", 0.8333, 0.5, 0.1234], ["N", 0.0, 0.8333, 0.1234], ["N", 1.0, 0.3333, 0.1234], ["Ga", 0.1667, 0.6667, 0.1648], ["Ga", 0.3333, 1.0, 0.1648], ["Ga", 0.1667, 0.1667, 0.1648], ["Ga", 0.3333, 0.5, 0.1648], ["Ga", 0.5, 0.8333, 0.1648], ["Ga", 0.5, 0.3333, 0.1648], ["Ga", 0.6667, 0.6667, 0.1648], ["Ga", 0.8333, 1.0, 0.1648], ["Ga", 0.6667, 0.1667, 0.1648], ["Ga", 0.8333, 0.5, 0.1648], ["Ga", 0.0, 0.8333, 0.1648], ["Ga", 1.0, 0.3333, 0.1648], ["N", 0.0, 0.5, 0.1783], ["N", 0.1667, 0.8333, 0.1783], ["N", 0.0, 0.0, 0.1783], ["N", 0.1667, 0.3333, 0.1783], ["N", 0.3333, 0.6667, 0.1783], ["N", 0.3333, 0.1667, 0.1783], ["N", 0.5, 0.5, 0.1783], ["N", 0.6667, 0.8333, 0.1783], ["N", 0.5, 0.0, 0.1783], ["N", 0.6667, 0.3333, 0.1783], ["N", 0.8333, 0.6667, 0.1783], ["N", 0.8333, 0.1667, 0.1783], ["Ga", 0.0, 0.5, 0.2197], ["Ga", 0.1667, 0.8333, 0.2197], ["Ga", 0.0, 0.0, 0.2197], ["Ga", 0.1667, 0.3333, 0.2197], ["Ga", 0.3333, 0.6667, 0.2197], ["Ga", 0.3333, 0.1667, 0.2197], ["Ga", 0.5, 0.5, 0.2197], ["Ga", 0.6667, 0.8333, 0.2197], ["Ga", 0.5, 0.0, 0.2197], ["Ga", 0.6667, 0.3333, 0.2197], ["Ga", 0.8333, 0.6667, 0.2197], ["Ga", 0.8333, 0.1667, 0.2197], ["N", 0.1667, 0.6667, 0.2333], ["N", 0.3333, 1.0, 0.2333], ["N", 0.1667, 0.1667, 0.2333], ["N", 0.3333, 0.5, 0.2333], ["N", 0.5, 0.8333, 0.2333], ["N", 0.5, 0.3333, 0.2333], ["N", 0.6667, 0.6667, 0.2333], ["N", 0.8333, 1.0, 0.2333], ["N", 0.6667, 0.1667, 0.2333], ["N", 0.8333, 0.5, 0.2333], ["N", 0.0, 0.8333, 0.2333], ["N", 1.0, 0.3333, 0.2333], ["H", 0.3333, 1.0, 0.2548], ["H", 0.1667, 0.1667, 0.2548], ["H", 0.3333, 0.5, 0.2548], ["H", 0.5, 0.8333, 0.2548], ["H", 0.6667, 0.6667, 0.2548], ["H", 0.6667, 0.1667, 0.2548], ["H", 0.8333, 0.5, 0.2548], ["H", 0.0, 0.8333, 0.2548], ["H", 1.0, 0.3333, 0.2548], ["Si", 0.9974, 0.992, 0.8904], ["N", 0.858, 0.6877, 0.9587], ["O", 0.0402, 0.4742, 0.8353], ["N", 0.0664, 0.947, 0.7214], ["Si", 0.783, 0.0977, 0.7512], ["Si", 0.9945, 0.5909, 0.6716], ["N", 0.9329, 0.8151, 0.9057], ["N", 0.1895, 0.3195, 0.8205], ["Si", 0.135, 0.5886, 0.9114], ["N", 0.1218, 0.4281, 0.9201], ["Al", 0.7489, 0.2831, 0.8287], ["O", 0.8157, 0.9121, 0.9368], ["Si", 0.4105, 0.3839, 0.8907], ["N", 0.4377, 0.0393, 0.8745], ["O", 0.6197, 0.7474, 0.7189], ["N", 0.8482, 0.975, 0.873], ["Si", 0.5956, 0.6045, 0.8032], ["N", 0.8781, 0.2734, 0.7405], ["O", 0.6461, 0.8386, 0.6301], ["N", 0.6642, 0.2382, 0.909], ["Si", 0.4953, 0.8329, 0.6456], ["Si", 0.2667, 0.4543, 0.9412], ["Al", 0.4263, 0.6271, 0.8909], ["Si", 0.6729, 0.8629, 0.886], ["Si", 0.4681, 0.9562, 0.7566], ["O", 0.0485, 0.3921, 0.7851], ["O", 0.4956, 0.4621, 0.6311], ["N", 0.6373, 0.705, 0.9006], ["N", 0.5232, 0.0928, 0.9593], ["N", 0.3549, 0.1758, 0.7279], ["N", 0.3145, 0.1565, 0.9585], ["O", 0.6061, 0.8597, 0.9647], ["N", 0.8898, 0.1849, 0.824], ["N", 0.6292, 0.0963, 0.7635], ["N", 0.3188, 0.1458, 0.632], ["Si", 0.6693, 0.8852, 0.7], ["N", 0.4267, 0.8853, 0.8235], ["O", 0.3015, 0.6741, 0.9054], ["Si", 0.3179, 0.8306, 0.7941], ["N", 0.7625, 0.3865, 0.9607], ["Si", 0.3214, 0.115, 0.7634], ["N", 0.7852, 0.352, 0.7897], ["N", 0.1618, 0.8643, 0.631], ["N", 0.9687, 0.7978, 0.7806], ["N", 0.3693, 0.471, 0.8659], ["O", 0.9801, 0.2583, 0.6819], ["Si", 0.5066, 0.0402, 0.8421], ["N", 0.3213, 0.0123, 0.6809], ["N", 0.9712, 0.7188, 0.8433], ["Si", 0.507, 0.3341, 0.7191], ["Si", 0.926, 0.3929, 0.767], ["Si", 0.4651, 0.2646, 0.8141], ["N", 0.1563, 0.6987, 0.7932], ["O", 0.2345, 0.4677, 0.6711], ["N", 0.7905, 0.1456, 0.9551], ["O", 0.303, 0.1589, 0.824], ["N", 0.8484, 0.4654, 0.6904], ["Si", 0.0423, 0.7841, 0.8765], ["O", 0.3261, 0.213, 0.8902], ["O", 0.4386, 0.9309, 0.7242], ["Si", 0.9962, 0.8161, 0.6431], ["N", 0.6597, 0.3584, 0.7364], ["Si", 0.0335, 0.6918, 0.7739], ["N", 0.9526, 0.5508, 0.7505], ["N", 0.1321, 0.965, 0.875], ["N", 0.9836, 0.7476, 0.6761], ["Si", 0.6368, 0.6297, 0.7355], ["N", 0.6558, 0.2942, 0.6369], ["Si", 0.3689, 0.4629, 0.8307], ["Si", 0.759, 0.6686, 0.9061], ["Al", 0.4751, 0.3184, 0.648], ["O", 0.03, 0.5913, 0.9379], ["O", 0.7503, 0.7022, 0.8175], ["Al", 0.4845, 0.0064, 0.6929], ["O", 0.4823, 0.2458, 0.7771], ["N", 0.668, 0.1738, 0.6818], ["N", 0.6742, 0.0957, 0.8581], ["Si", 0.3034, 0.0578, 0.8878], ["Si", 0.923, 0.7998, 0.8164], ["N", 0.8023, 0.657, 0.723], ["Si", 0.9658, 0.55, 0.8534], ["Si", 0.6905, 0.3399, 0.6751], ["N", 0.3446, 0.6916, 0.6353], ["N", 0.1798, 0.1196, 0.7753], ["O", 0.8635, 0.6889, 0.6282], ["O", 0.2619, 0.8738, 0.9656], ["Si", 0.8444, 0.1253, 0.8603], ["N", 0.543, 0.341, 0.6836], ["N", 0.9843, 0.9909, 0.8171], ["O", 0.4266, 0.8102, 0.7721], ["Si", 0.1605, 0.149, 0.9482], ["Si", 0.6854, 0.219, 0.9455], ["Si", 0.1293, 0.3004, 0.6697], ["O", 0.2918, 0.9859, 0.9181], ["N", 0.0639, 0.6411, 0.8831], ["Si", 0.1598, 0.1491, 0.8105], ["Al", 0.8392, 0.2101, 0.7039], ["Si", 0.9466, 0.7945, 0.7076], ["O", 0.7918, 0.8997, 0.6761], ["N", 0.0431, 0.9879, 0.9627], ["Si", 0.7107, 0.9754, 0.9425], ["N", 0.9458, 0.2606, 0.8795], ["O", 0.6865, 0.91, 0.8162], ["Si", 0.6998, 0.3875, 0.8886], ["Si", 0.0494, 0.3485, 0.8181], ["N", 0.4653, 0.6351, 0.8152], ["O", 0.5067, 0.4785, 0.7259], ["N", 0.7822, 0.5315, 0.9109], ["N", 0.5574, 0.1928, 0.8246], ["Si", 0.6578, 0.1381, 0.6458], ["N", 0.1328, 0.2633, 0.6337], ["Si", 0.6465, 0.2602, 0.7678], ["N", 0.865, 0.029, 0.7709], ["N", 0.3944, 0.4683, 0.9194], ["O", 0.564, 0.4021, 0.8811], ["Si", 0.5254, 0.8007, 0.83], ["N", 0.0395, 0.5345, 0.6399], ["N", 0.4969, 0.4303, 0.8148], ["O", 0.1527, 0.6425, 0.6843], ["N", 0.9802, 0.972, 0.635], ["O", 0.6308, 0.6309, 0.7692], ["N", 0.1827, 0.1727, 0.6792], ["N", 0.7987, 0.415, 0.858], ["N", 0.5422, 0.8815, 0.6784], ["Si", 0.3142, 0.9916, 0.6457], ["Si", 0.8178, 0.505, 0.7265], ["N", 0.3375, 0.9758, 0.7725], ["Si", 0.2276, 0.0732, 0.7028], ["N", 0.4828, 0.9913, 0.6342], ["Si", 0.0392, 0.2698, 0.9061], ["Si", 0.8462, 0.0226, 0.8069], ["Si", 0.8638, 0.5449, 0.9431], ["Si", 0.1566, 0.1314, 0.6437], ["Si", 0.9204, 0.8528, 0.9444], ["Si", 0.3497, 0.0268, 0.9501], ["Si", 0.8091, 0.9673, 0.6451], ["Al", 0.0057, 0.9741, 0.7646], ["N", 0.075, 0.1368, 0.9138], ["O", 0.3056, 0.5861, 0.9621], ["N", 0.7879, 0.1065, 0.6342], ["N", 0.6413, 0.9698, 0.9095], ["N", 0.7546, 0.0309, 0.718], ["N", 0.1811, 0.3026, 0.9611], ["Si", 0.203, 0.5848, 0.6569], ["N", 0.5327, 0.789, 0.8648], ["Si", 0.5971, 0.0796, 0.8916]]}, "definitions": "The barrier for holes is the channel's valence edge less the insulator's, and that for electrons is the insulator's conduction edge less the channel's. By our own rule, the glass's valence edge passes over one filled level for every 20 anions, which in oxides usually puts it 0.2 to 0.7 eV under the highest, and with nitrogen can put it further. Its conduction edge passes over up to as many empty levels that are spread over fewer than ten atoms.", "run_times": ["r²SCAN and HSE06 on the channel's crystal (4 atoms): 11 s on 16 vCPUs (Intel Xeon).", "melt, quench and vibrations of the glass with PET-MAD, 6 runs (127 atoms): 2,326 to 2,972 s each on 4 vCPUs (AMD EPYC).", "r²SCAN relaxation of the glass in the DFT code, 6 runs (127 atoms): 97 to 188 s each on 16 vCPUs (AMD EPYC, Intel Xeon).", "levels of the glass in the DFT code, once with HSE06 and twice with dielectric-dependent PBE0, 6 runs (127 atoms): 137 to 743 s each on 16 vCPUs (AMD EPYC, Intel Xeon).", "melt and quench of the insulator on the channel with PET-MAD, 10 runs (314 atoms): 1,447 to 2,770 s each on 16 vCPUs (AMD EPYC).", "r²SCAN relaxation of the stack in the DFT code, 10 runs (404 atoms): 305 to 1,534 s each on 16 vCPUs (AMD EPYC, Intel Xeon)."]}